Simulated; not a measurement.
{"formula": "Li2PoO3", "space_group": "Cmme", "property": "refractive index and optical absorption", "method": {"name": "r²SCAN+rVV10 by independent particles, moved to HSE06's gap, without excitons, local fields, phonons or spin–orbit coupling", "program": "dft", "known_error": "In our tests on 54 crystals with direct gaps over 1.2 eV, it missed the refractive index measured below the gap by 3% on average, while Abbe numbers were about a quarter too high, and absorption near the edge was often only half the measured."}, "notes": ["Local fields would lower the index and the absorption most for light polarised perpendicular to its layers. In our tests on four layered semiconductors, that index less the one within the layers was 0.2 to 0.6 too high, so a large birefringence may be half the real one, and a small one many times too small or of the wrong sign. If p, d or f levels of Po form a band edge, spin–orbit coupling mixes them, which can brighten a weak or forbidden transition, though not one that parity forbids, and can shrink the spread between polarisations.", "The onsets share the error of HSE06's gap. In our tests on 150 semiconductors to which it gave 1 to 4 eV, HSE06 missed the measured gap by 0.3 eV on average, and was up to about 1 eV too narrow in ionic ones.", "Coordinates of k are in the reciprocal axes of the conventional cell.", "The remaining notes are on the crystal's structure and ground state.", "Nearly all the compounds of Po from which the hull is built are copies of like elements' compounds, so a missing competing phase is likelier than usual."], "caution": "Some of these results are doubtful; see the notes after them.", "values": {"refractive_index_at_long_wavelengths": 1.89, "electronic_permittivity": 3.59, "refractive_index_at_589_nm": 1.95, "refractive_index_at_589_nm_by_polarisation": {"along a": 2.12, "along b": 1.89, "along c": 1.82}, "birefringence_at_long_wavelengths": 0.263, "birefringence_at_589_nm": 0.304, "abbe_number": 23, "onset_of_direct_absorption_at_1_per_μm_eV": 4.41, "onset_above_band_gap_eV": 0.48, "onset_of_direct_absorption_at_10_per_μm_eV": 5.04, "direct_absorption_at_589_nm_per_μm": 0, "efficiency_of_an_ideal_solar_cell_0.5_μm_thick_by_direct_absorption_percent": 0.0}, "structure": {"cell": {"a": 4.333, "b": 10.099, "c": 8.029}, "sites": [["Li", "8m", 0, 0.0918, 0.1119], ["Po", "4g", 0, 0.25, 0.7095], ["O", "4g", 0, 0.25, 0.2676], ["O", "8m", 0, 0.101, 0.8673]], "relaxed_in": "r²SCAN+rVV10", "starting_structure": "a guess, made by putting other elements into another crystal's structure, with its cell estimated from like compounds, by learned potentials and a fit to DFT's volumes"}, "ground_state": {"method": "r²SCAN+rVV10", "program": "dft", "energy_above_hull_meV_per_atom": 20, "magnetic_order": "none"}, "notes_on_the_results": {"notes": ["Every transition is moved up by 0.98 eV, which makes the least direct gap 4.33 eV, as in HSE06. The band gap in HSE06 is 3.93 eV, and without phonons nothing is absorbed between the two.", "The transition across r²SCAN+rVV10's least direct gap, at a point near k = (0.33, 1, 0), is weak: its Kane energy 2|p|²/m is 0.09 eV, as a mean over polarisations (0.00 along a, 0.28 along b and 0.00 along c). The first transition at that point whose mean Kane energy is 1 eV or more lies 1.09 eV higher.", "Some polarisation reaches 1 per μm at 4.35 eV, and at 4.64 eV all of them do, a spread of 0.29 eV. By axis, it is first reached at 4.50 eV along a, 4.35 eV along b and 4.64 eV along c.", "Up to 11 eV, the mean ε₂, smoothed by 0.1 eV, has peaks of 6.2 at 5.7 eV, 3.9 at 6.7 eV, 3.6 at 7.8 eV and 4.0 at 9.0 eV.", "Spin–orbit coupling, which is left out, narrows the least direct gap by 0.42 eV, and may move the onsets by as much.", "The remaining notes are on the crystal's structure and ground state.", "The crystal's relaxation began in space group C2/m with 12 atoms in the primitive cell, and ended within 0.03 Å of the higher symmetry of space group Cmme.", "The crystal lies 20 meV per atom above another structure of this formula, one built by analogy with a form of Li₂TeO₃, in space group C2/c.", "Spin–orbit coupling narrows the gap in r²SCAN+rVV10 little, if at all. In our tests on such compounds of Pb, Bi or Po, that gap was typically 20 to 30% narrower than HSE06's, which may itself be too wide."]}, "run_times": {"this_property": ["HSE06 single point with band energies (12 atoms, 75 k-points, bands at 8 k-points): 14 s on 16 vCPUs (AMD EPYC).", "r²SCAN+rVV10 single point with independent-particle optics, 2 runs (12 atoms, 108 k-points): 41 s (1 k-point for the optics, 20 empty bands) and 15 min (38 empty bands, k·p interpolation between the k-points) on 4 vCPUs (Intel Xeon).", "Together these used 66 vCPU-minutes."]}}